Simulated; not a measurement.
{"formula": "ScZr3In4", "space_group": "P4/mmm", "property": "orbital make-up of the electronic states", "method": {"name": "r²SCAN, with Löwdin's projections of the states", "program": "our DFT code", "known_error": "In our tests on 61 crystals, our DFT code and VASP agreed within 0.05 eV on a centre and 1 point on a share nine times in ten, but another choice of orbitals often changes a share by 10 to 60% of itself, and typically moves a centre by 0.1 eV, or by 0.3 for an early metal's d and 0.7 for a metal's p."}, "notes": ["Our DFT code projects the states on free atoms' orbitals, made orthogonal by Löwdin's method, and our own script averages over energy, so counts and shares are approximate.", "A shell's centre is the mean energy of the middle 80% of its filled states, over all its element's atoms, and its marks are the means around their 10% and 90% points. Its count includes its share of the bonds, so a formally empty shell has one too.", "Energies are from the Fermi level, and states are counted down to −17 eV. A shell may have gaps between its marks, so its centre is a mean and needn't be a level. Weight in a distant band can pull a mark far out, and the centre too.", "Densities of states are of both spins, and are converged to about 5%, except beside narrow peaks and in dips. Those at the Fermi level are averaged over about 0.1 eV, so beside a steep edge they take in its tail.", "The rest of the states lies in shells that aren't named, such as most elements' outer s, or in no orbital, as between the atoms. Most metals' empty p shells aren't projected on, so their neighbours' counts and shares take in part of that weight.", "The d shell of Sc is wide enough to take in part of the neighbours' states, so its weight in the filled states and at the Fermi level can be too high.", "These states are calculated without spin–orbit coupling, which would split In 5p.", "The remaining notes are on the crystal's structure and ground state.", "r²SCAN can give a metal moments that are too large, or that the real one lacks, and can choose the wrong order."], "caution": "The crystal's structure or ground state is in some doubt; see the notes after the results.", "structure": {"cell": {"a": 3.156, "c": 17.673}, "sites": [["Sc", "1a", 0, 0, 0], ["Zr", "1b", 0, 0, 0.5], ["Zr", "2g", 0, 0, 0.2508], ["In", "2h", 0.5, 0.5, 0.1252], ["In", "2h", 0.5, 0.5, 0.3753]], "relaxed_in": "r²SCAN", "starting_structure": "a calculated one from the Alexandria database"}, "values": {"filled_shells": {"Sc 3d": {"electrons_per_atom": 1.9, "centre_eV": -1.38, "lower_mark_eV": -4.5, "upper_mark_eV": -0.2}, "Zr 4d": {"electrons_per_atom": 3.1, "centre_eV": -1.58, "lower_mark_eV": -4.7, "upper_mark_eV": -0.3}, "In 5s": {"electrons_per_atom": 1.1, "centre_eV": -6.1, "lower_mark_eV": -8.2, "upper_mark_eV": -3.0}, "In 5p": {"electrons_per_atom": 2.3, "centre_eV": -2.72, "lower_mark_eV": -6.5, "upper_mark_eV": -0.8}}, "states_at_the_fermi_level_per_eV_per_atom": 0.56, "mean_states_per_eV_per_atom_in_ranges_from_the_fermi_level": {"−1.5 to 0 eV": 0.73, "−0.3 to 0 eV": 0.63, "0 to 0.3 eV": 0.56, "0 to 1.5 eV": 0.58}, "shares_at_the_fermi_level_percent": {"Zr 4d": 59, "Sc 3d": 18, "In 5p": 15, "In 5s": 2, "the rest": 5}, "states_at_the_fermi_level_per_eV_per_atom_of_its_element": {"Sc 3d": 0.82, "Zr 4d": 0.89, "In 5s": 0.026, "In 5p": 0.17}}, "ground_state": {"method": "r²SCAN", "program": "our DFT code", "energy_above_hull_meV_per_atom": 0, "magnetic_order": "ferromagnetic", "kind_of_order_is_decided_in_this_method": false}, "notes_on_the_results": {"notes": ["Within 1.5 eV of the Fermi level the density of states, per eV and atom and averaged over about 0.1 eV, is highest (0.89) at the upper end of that range. Within 1.5 eV of the Fermi level it is lowest (0.43) at +0.75 eV.", "The remaining notes are on the crystal's structure and ground state.", "The magnetic order is undecided, since the lowest states are too close to rank with confidence."]}, "run_times": {"this_property": ["Our DFT code, r²SCAN single point with density of states (8 atoms, 363 k-points, 1,764-point k-mesh for the density of states, spin-polarised): 32 s on 16 vCPUs (AMD EPYC)."]}}